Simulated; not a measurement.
{"material": "A free film of monoclinic (P2₁/c) HfO2 with (111) faces, 5 layers of cations thick, at its crystal's own lattice, with 3 × (HCl taken up) on each face of the cell", "series": ["A free film of monoclinic (P2₁/c) HfO2 with (111) faces, 5 layers of cations thick, at its crystal's own lattice, with both faces ended alike. What changes is the ending.", "A free film of HfO2 with faces that come from the fluorite cube's {111}, 5 layers of cations thick, at its crystal's own lattice, with 3 × (HCl taken up) on each face of the cell. What changes is the phase and its face.", "A free film of monoclinic (P2₁/c) HfO2 with (111) faces, 5 layers of cations thick, at its crystal's own lattice, with n × (HCl taken up) on each face of the cell. What changes is the number n.", "A free film of a compound in the phase monoclinic (P2₁/c) with (111) faces, 5 layers of cations thick, at its crystal's own lattice, with 3 × (HCl taken up) on each face of the cell. What changes is the compound."], "method": "Plane-wave PAW DFT in VASP 6.6.1, with static nuclei and a 600 eV cutoff, on a neutral periodic film of Hf20O40Cl6H6 with 14 Å of vacuum and a dipole correction. It was cut from the crystal's r²SCAN+rVV10 structure (indexed on a cell of 5.087, 5.183 and 5.249 Å at 90.0°, 99.3° and 90.0°), with a face of 7.262 × 7.377 Å at 114.9°. Energies are on a 1×2 k-mesh that is shifted off Γ. Levels are on a 2×2 one with Γ, which can miss a band's edge, and so are HSE06's energies, as differences from r²SCAN+rVV10's. One-shot HSE06 is HSE06's energy and levels on r²SCAN+rVV10's orbitals, without self-consistency. There is no vibrational energy, substrate or electrode. The learned potential PET-MAD, with an electrostatic term of ours, relaxed 1256 arrangements of a face on 3 cuts of the crystal, with the inside held, and then 68 whole films. It also relaxed 5 starts made from the forms that like films take at another thickness or strain, in a smaller cell or in a like compound. This film comes from such a start. With steps from PET-MAD, r²SCAN+rVV10 relaxed 9 structures, and this is the lowest that keeps the phase. The others ended +0.26, +0.32, +0.37, +0.51, +0.52, +0.56, +0.60 and +0.63 eV from it. No larger cell was searched, and no other phase unless this film or a like one fell into it. Every atom was free, with no symmetry. The other functionals' values are single points on that structure and on its crystal's. By our own marks, a film keeps its phase if at most a twentieth of its middle layers' bonds break, as few are new, and as vectors they lie within 0.42 Å of the crystal's on average. A bond that moves by over 1.2 Å counts as broken.", "known_errors": ["We have no measured energy for this sort of ending.", "The crystals' ionisation energies in HSE06, one-shot or self-consistent, against 9 from photoemission on oxides and GaN: 7% off on average (our mark is 10%), and 3 are too large in size; the changes between them are 71% off (mark 50%), and 24 of 27 go the right way. This missed our marks.", "A search with twice the effort, from another seed, found a lower form, by over 0.02 J/m², in 3 of 34 films with an ending or moved ions that keep their phase. The largest gain was 0.09 J/m², or 8% of their mean surface energy.", "The records give the forms so found, but a film with no such start may have missed as much.", "With hydrogen on the faces, the levels depend on which of several nearly tied arrangements is lowest. In 33 of our first 94 watered films with several forms, those within 0.1 eV of each other differed by over 0.5 eV in the vacuum's step, and by up to 1.9 eV, or 30% of an ionisation energy.", "In PBEsol, Quantum ESPRESSO's energies for each area differ from VASP's by 1.1% on average, in 82 of our bare films.", "On average over the 348 of our bare HfO2 films that had both, one-shot HSE06 differs from self-consistent HSE06 by 0.3% in the energy for each area, +0.05 eV (+0.6%) in the ionisation energy and +0.13 eV (+2.5%) in the gap.", "Another code, our DFT code, with its own PAW files, puts the polar, antipolar and tetragonal crystals' r²SCAN+rVV10 energies over the monoclinic's within 2.1 meV per cation of VASP's, and within 3.5%."], "thickness_at_the_crystal's_density_nm": 1.41, "r²SCAN+rVV10_phase": "Of the 56 bonds that its middle has as cut, it has broken 0, and it has made 0 new. As vectors they lie 0.06 Å from the crystal's. The coordination there is 6.7. So it keeps its phase.", "energies": {"about": "The film's energy over that of its crystal and the gases, for the area of its two faces, so it's their mean. The cell takes up 6 HCl, as free molecules at 0 K.", "surface_energy_J_per_m2": {"r²SCAN+rVV10": 0.107, "r²SCAN": 0.065, "PBEsol": 0.019, "LDA": -0.149, "one-shot HSE06": 0.08}, "the_compound's_usual_phase": "monoclinic (P2₁/c)", "the_film's_energy_over_that_phase's_crystal_and_the_gases_meV_per_cation": {"r²SCAN+rVV10": 32.3, "r²SCAN": 19.6, "PBEsol": 5.8, "LDA": -45.2, "one-shot HSE06": 24.4}, "coverage": "6.17 × (HCl taken up) per nm²", "energy_of_the_change_from_the_bare_film_eV": {"for": "each (HCl taken up)", "r²SCAN+rVV10": -1.641, "r²SCAN": -1.438, "PBEsol": -1.397, "LDA": -1.813, "one-shot HSE06": -1.285, "methods_agree_on_the_sign": "yes"}}, "r²SCAN+rVV10_stress": {"about": "The film's stress beyond its crystal's, as the mean of its two faces. It's positive where a face would shrink, and x is along the cell's first axis.", "surface_stress_N_per_m": {"xx": -1.12, "yy": -1.94, "xy": -1.04}}, "levels_eV": {"the_top's_vacuum_over_the_bottom's": {"r²SCAN+rVV10": 0.0, "r²SCAN": 0.0, "PBEsol": 0.0, "LDA": 0.0}, "about_the_edges": "Against the vacuum beside each face. The film's own edges are its last filled and first empty levels, wherever in the film they lie. The crystal's edges are those of the bulk, placed by the mean potential at the middle layers' cations, so they leave out surface states and confinement.", "the_film's_own_edges": {"r²SCAN+rVV10": {"top": {"ionisation_energy": 7.99, "electron_affinity": 4.31}, "bottom": {"ionisation_energy": 7.99, "electron_affinity": 4.31}, "gap": 3.69}, "one-shot HSE06": {"top": {"ionisation_energy": 8.65, "electron_affinity": 3.84}, "bottom": {"ionisation_energy": 8.65, "electron_affinity": 3.84}, "gap": 4.81}}, "the_crystal's_edges": {"r²SCAN+rVV10": {"top": {"ionisation_energy": 9.06, "electron_affinity": 4.5}, "bottom": {"ionisation_energy": 9.06, "electron_affinity": 4.5}, "gap": 4.56}, "one-shot HSE06": {"top": {"ionisation_energy": 9.79, "electron_affinity": 4.04}, "bottom": {"ionisation_energy": 9.79, "electron_affinity": 4.04}, "gap": 5.75}}, "change_in_the_crystal's_ionisation_energy_from_the_bare_film_as_the_faces'_mean": {"r²SCAN+rVV10": 1.7, "one-shot HSE06": 1.69, "methods_agree_on_the_sign": "yes"}}, "r²SCAN+rVV10_structure": {"about": "Coordinations are Hoppe's effective ones, with their weighted bond lengths. An anion's charge is Bader's, with its hydrogens'. A face's anions are those down to 1.2 Å under its outer layer of cations.", "space_group_within_0.05_A": "P-1", "its_cut_leaves_two_like_faces": true, "the_crystal": {"coordination": 6.8, "bond_A": 2.125, "bader_charge_e": 2.65, "anions": ["4 O on 3 cations at 2.08 Å, -1.30 e", "4 O on 4 cations at 2.19 Å, -1.35 e"]}, "layers_of_cations_from_the_top": {"coordination": [6.5, 6.7, 6.7, 6.7, 6.5], "bond_A": [2.163, 2.122, 2.124, 2.122, 2.163], "bader_charge_e": [2.63, 2.65, 2.66, 2.65, 2.63]}, "spacings_between_them_A": [2.827, 2.821, 2.821, 2.827], "their_changes_from_the_crystal's_percent": [0.6, 0.4, 0.4, 0.6], "each_face's_anions_and_any_foreign_ones_inside": {"top": ["3 Cl on 1 cation at 2.47 Å, -0.66 e", "3 O on 3 cations at 2.08 Å, -1.29 e", "2 O on 4 cations at 2.19 Å, -1.34 e", "2 OH on 2 cations at 2.10 Å, -0.67 e", "1 OH on 3 cations at 2.19 Å, -0.66 e"], "bottom": ["3 Cl on 1 cation at 2.47 Å, -0.66 e", "3 O on 3 cations at 2.08 Å, -1.29 e", "2 O on 4 cations at 2.19 Å, -1.34 e", "2 OH on 2 cations at 2.10 Å, -0.67 e", "1 OH on 3 cations at 2.19 Å, -0.66 e"]}, "cell_A": [[7.262, 0.0, 0.0], [-3.105, 6.691, 0.0], [0.0, 0.0, 30.5]], "fractional_positions": {"Cl": "0.8357 0.0101 0.7702; 0.7412 0.4899 0.7588; 0.3474 0.6185 0.7573; 0.2156 0.5344 0.2427; 0.8217 0.6628 0.2412; 0.7272 0.1428 0.2298", "H": "0.9902 0.3481 0.7452; 0.4337 0.2821 0.7449; 0.4982 0.9020 0.7349; 0.0648 0.2510 0.2651; 0.1290 0.8706 0.2551; 0.5727 0.8047 0.2548", "O": "0.3260 0.2314 0.7229; 0.9909 0.3460 0.7132; 0.5213 0.9822 0.7078; 0.9528 0.8418 0.6948; 0.1792 0.6725 0.6670; 0.5781 0.5278 0.6644; 0.1292 0.1764 0.6542; 0.7691 0.2647 0.6491; 0.6965 0.9040 0.6319; 0.3464 0.0088 0.6218; 0.8960 0.6457 0.6145; 0.3031 0.5017 0.6092; 0.5384 0.3329 0.5757; 0.9392 0.1793 0.5696; 0.4884 0.8277 0.5624; 0.1392 0.9288 0.5534; 0.0589 0.5619 0.5378; 0.7146 0.6691 0.5310; 0.2617 0.3173 0.5227; 0.6632 0.1608 0.5171; 0.8998 0.9920 0.4829; 0.3012 0.8355 0.4773; 0.8483 0.4836 0.4690; 0.5040 0.5909 0.4622; 0.4237 0.2240 0.4466; 0.0745 0.3251 0.4376; 0.6237 0.9735 0.4304; 0.0246 0.8199 0.4243; 0.2598 0.6511 0.3908; 0.6669 0.5072 0.3855; 0.2165 0.1440 0.3782; 0.8664 0.2487 0.3681; 0.7939 0.8881 0.3509; 0.4337 0.9764 0.3458; 0.9848 0.6248 0.3356; 0.3838 0.4803 0.3330; 0.6101 0.3110 0.3053; 0.0417 0.1707 0.2922; 0.5720 0.8068 0.2868; 0.2368 0.9214 0.2772", "Hf": "0.8235 0.0478 0.6903; 0.2512 0.9819 0.6847; 0.2935 0.4604 0.6834; 0.8537 0.5348 0.6823; 0.6242 0.6461 0.5982; 0.1823 0.7118 0.5938; 0.6573 0.1197 0.5916; 0.2161 0.1920 0.5864; 0.9832 0.3021 0.5042; 0.5497 0.3769 0.5029; 0.0132 0.7759 0.4971; 0.5798 0.8507 0.4958; 0.3468 0.9608 0.4136; 0.9057 0.0331 0.4084; 0.3806 0.4410 0.4062; 0.9388 0.5067 0.4018; 0.7092 0.6180 0.3177; 0.2694 0.6924 0.3166; 0.3117 0.1709 0.3153; 0.7394 0.1050 0.3097"}}, "run_times": ["a crystal's r²SCAN+rVV10 relaxation in VASP, with steps from PET-MAD (12 atoms): 473 s on 16 vCPUs (AMD EPYC).", "a search of the faces with the learned potential PET-MAD, 7 runs (60 to 72 atoms): 140 to 798 s each on 16 vCPUs (AMD EPYC, Intel Xeon).", "a film's r²SCAN+rVV10 relaxation in VASP, with steps from PET-MAD, 10 runs (60 to 72 atoms): 454 to 1,431 s each on 16 vCPUs (AMD EPYC, Intel Xeon).", "relaxations with the learned potential PET-MAD, 5 runs (60 to 72 atoms): 36 to 69 s each on 8 vCPUs (AMD EPYC, Intel Xeon).", "a film's single points in VASP, in r²SCAN+rVV10, r²SCAN, PBEsol and the LDA, with Bader's charges by critic2, 2 runs (60 to 72 atoms): 888 to 2,037 s each on 16 vCPUs (AMD EPYC).", "a film's one-shot HSE06 single point in VASP, after one in r²SCAN+rVV10 (72 atoms): 965 s on 32 vCPUs (AMD EPYC).", "a crystal's single points in VASP, in r²SCAN+rVV10, r²SCAN, PBEsol and the LDA, with Bader's charges by critic2 (12 atoms): 330 s on 8 vCPUs (AMD EPYC).", "a crystal's one-shot HSE06 single point in VASP, after one in r²SCAN+rVV10, 2 runs (12 atoms): 135 to 345 s each on 8 vCPUs (AMD EPYC).", "a crystal's single points in VASP, in r²SCAN+rVV10, r²SCAN, PBEsol and the LDA, with Bader's charges by critic2 (12 atoms): 176 s on 16 vCPUs (AMD EPYC).", "a film's one-shot HSE06 single point in VASP, after one in r²SCAN+rVV10 (60 atoms): 1,817 s on 16 vCPUs (AMD EPYC).", "a molecule's r²SCAN+rVV10 relaxation in VASP, and its single points in the other functionals (2 atoms): 239 s on 16 vCPUs (AMD EPYC)."]}